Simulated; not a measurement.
{"subject": "Diffusion of Al in place of Si, with one Si vacancy, along the coincidence interface of Si-terminated NiSi2(111) with Ti-terminated TiN(111)", "series": ["Vacancies, alone or with a guest, diffusing along the coincidence interface of Si-terminated NiSi2(111) with Ti-terminated TiN(111), in which the moving element changes", "Diffusion of Al in place of Si, with one Si vacancy, along interfaces of NiSi2 (fluorite), in which the liner or cap changes"], "method": "Plane-wave PAW r²SCAN, at a cutoff of 510 eV, with no spin–orbit coupling, zero-point energy, tunnelling or entropy. The periodic cell has 189 sites and one defect, 10.1 Å from its images. Its size is fixed, as are the atoms at its second interface, 16.0 Å away through the NiSi2 and 9.5 Å on the other side. The perfect crystal's cell has 96 sites, and meshes that are about as dense. A learned potential proposed the defect's forms and the hops between them, some of several atoms at once, from 4.5 Å into the NiSi2, where heights are negative, to 1.0 Å beyond the interface. The guest wasn't tried on the sites of the TiN or inside that, where it may lie lower. An optimiser of ours then relaxed on r²SCAN's forces the forms that might be lowest, and the forms and saddles of the lowest routes, aiming at 0.03 eV/Å, on 4 k-points and with a Gaussian smearing of 0.25 eV. Those runs had no spin. It passed by those of the host's hops that the potential, corrected by the case's DFT results, put about 0.3 eV or more under their route's top. Hops in which atoms pass from site to site in a ring round the cell, or that take an antisite about half its width from the rest of the defect, were left out. Each relaxed hop was traced from end to end, in steps that move no atom by more than about 1 Å, so a short one may have no points but its ends and its top. No frequencies were calculated. Each energy is a single point on 27 k-points, with a search for lower electronic states, extrapolated from a smearing of 0.15 eV. There the program solves a few k-points and interpolates to the rest, and the search's trials take a coarser mesh. The other methods are such single points on r²SCAN's deciding structures, on 27 k-points, scaled to their own volume of NiSi2: PBEsol (480 eV, lengths × 1.0007) and RPBE (480 eV, lengths × 1.0174). Lengths, charges and moments are r²SCAN's. A route is a chain of hops that carries Al on without end, at least partly along the named direction, and its migration barrier is its highest point over that defect's lowest form. A guest and its vacancy or extra atom travel together, within about half the cell's width, so routes on which they part are left out. Of the host's atoms only Si was sent from site to site, so forms and routes with antisites weren't sought, though any that turned up count. They could raise or lower the barrier. Each migration barrier counts from the lowest state in its own cell, so where the interface binds the mover it can have a higher one than the crystal and still carry more.", "known_errors": "In random cases without a gap, a second search, twice as hard and on another potential, changed the easiest direction's value by 0.03 eV on average (2% of the mean value), and by over 0.1 eV in 4 of 32, and the other direction's by 0.02 eV on average (1% of the mean value), and by over 0.1 eV in 3 of 32. In tests, mostly of metals' grain boundaries, a new search in a cell of about twice the area changed the easiest direction's value by 0.15 eV on average (8% of the mean value), and by over 0.1 eV in 7 of 12, and the other direction's by 0.13 eV on average (6% of the mean value), and by over 0.1 eV in 3 of 11. One ordered boundary or interface at 0 K isn't a real one, which is more disordered and has many routes. ", "lab_check": "This sort missed its lab check, of activation energies along wires' interfaces. Differences between liners or caps were off by 0.39 eV, or 128% of their measured size. Real liners and caps are often amorphous, and ours are crystals.", "clean_interface": {"method": "r²SCAN", "surface_cells_of_wire_and_partner": [7, 12], "angle_between_their_shortest_lattice_vectors_deg": 10.9, "wire_strain_percent": 0, "partner_principal_strains_percent": [-2.8, -2.8], "wire_thickness_A": 16.0, "partner_thickness_A": 9.5, "wire_atoms_in_a_full_layer": 21, "wire_atoms_added_at_the_interface": 0, "wires_outer_layers": [{"atoms": 21, "spacing_from_the_partners_first_layer_A": 2.79}], "pairs_across_the_interface": {"Ni-N": {"shortest_A": 3.99}, "Ni-Ti": {"shortest_A": 2.99, "within_3.41_A": {"pairs_per_nm2": 13.7, "mean_A": 3.09}}, "Si-N": {"shortest_A": 3.36}, "Si-Ti": {"shortest_A": 2.43, "within_3.25_A": {"pairs_per_nm2": 27.3, "mean_A": 2.75}}}, "a_layer_of_the_wire": "It has 3 planes, over which its values are means. The outermost plane is 2.09 Å from the partner's first layer.", "work_of_separation_J_m2": 3.46, "work_of_adhesion_against_a_perfect_face_J_m2": 3.46, "work_of_parting_one_layer_within_the_wire_J_m2": 2.17, "found_by": "learned potentials' searches over translations and the number of the wire's formula units, with the lowest forms relaxed in r²SCAN. The orientation and termination were chosen, and the interface was kept sharp."}, "in_the_perfect_crystal": [{"defect": "Al in place of Si, with one Si vacancy", "searched": {"PET-MAD": {"starts": 105, "forms": 8, "paths": 13}, "r²SCAN": {"forms": 5, "paths": 2}}, "forms": [{"form": "A", "Al": {"neighbours_A": {"Ni": [2.39, 2.39, 2.39, 2.41], "Si": [2.68, 2.68, 2.68, 2.69, 2.69, 2.69]}, "next_atom_beyond_those_A": 3.8, "Voronoi_volume_A3": 14.4, "from_the_nearest_Si_site_A": 0.01, "Bader_charge_e": 2.2}, "emptiest_Si_site_before_it_was_emptied": {"neighbours_A": {"Ni": [2.33, 2.33, 2.33, 2.33], "Si": [2.69, 2.69, 2.69, 2.69, 2.69, 2.69]}, "next_atom_beyond_those_A": 3.81, "Voronoi_volume_A3": 14.0}, "nearest_atom_to_that_site_now_A": 2.43, "Al_to_that_A": 4.65, "over_the_lowest_form_eV": {"r²SCAN": 0.0}}, {"form": "B", "Al": {"neighbours_A": {"Ni": [2.39, 2.39, 2.39, 2.4], "Si": [2.68, 2.68, 2.68, 2.68, 2.69, 2.69]}, "next_atom_beyond_those_A": 3.81, "Voronoi_volume_A3": 14.4, "from_the_nearest_Si_site_A": 0.0, "Bader_charge_e": 2.2}, "emptiest_Si_site_before_it_was_emptied": {"neighbours_A": {"Ni": [2.33, 2.33, 2.33, 2.33], "Si": [2.69, 2.69, 2.69, 2.69, 2.69, 2.69]}, "next_atom_beyond_those_A": 3.81, "Voronoi_volume_A3": 14.0}, "nearest_atom_to_that_site_now_A": 2.43, "Al_to_that_A": 6.02, "over_the_lowest_form_eV": {"r²SCAN": 0.02}}, {"form": "C", "Al": {"neighbours_A": {"Ni": [2.39, 2.39, 2.39, 2.39], "Si": [2.68, 2.68, 2.68, 2.68, 2.76, 2.76]}, "next_atom_beyond_those_A": 3.81, "Voronoi_volume_A3": 14.6, "from_the_nearest_Si_site_A": 0.0, "Bader_charge_e": 2.18}, "emptiest_Si_site_before_it_was_emptied": {"neighbours_A": {"Ni": [2.33, 2.33, 2.33, 2.33], "Si": [2.69, 2.69, 2.69, 2.69, 2.69, 2.69]}, "next_atom_beyond_those_A": 3.81, "Voronoi_volume_A3": 14.0}, "nearest_atom_to_that_site_now_A": 2.42, "Al_to_that_A": 5.39, "over_the_lowest_form_eV": {"r²SCAN": 0.06}}, {"form": "D", "Al": {"neighbours_A": {"Ni": [2.36, 2.4, 2.4, 2.41], "Si": [2.67, 2.68, 2.68, 2.69, 2.69, 2.69]}, "next_atom_beyond_those_A": 3.8, "Voronoi_volume_A3": 14.4, "from_the_nearest_Si_site_A": 0.02, "Bader_charge_e": 2.2}, "emptiest_Si_site_before_it_was_emptied": {"neighbours_A": {"Ni": [2.33, 2.33, 2.33, 2.33], "Si": [2.69, 2.69, 2.69, 2.69, 2.69, 2.69]}, "next_atom_beyond_those_A": 3.81, "Voronoi_volume_A3": 14.0}, "nearest_atom_to_that_site_now_A": 2.41, "Al_to_that_A": 3.79, "over_the_lowest_form_eV": {"r²SCAN": 0.07}}, {"form": "E", "Al": {"neighbours_A": {"Ni": [2.38, 2.38, 2.46, 2.47], "Si": [2.67, 2.68, 2.68, 2.68, 2.8]}, "next_atom_beyond_those_A": 3.64, "Voronoi_volume_A3": 16.0, "from_the_nearest_Si_site_A": 0.13, "Bader_charge_e": 2.09}, "emptiest_Si_site_before_it_was_emptied": {"neighbours_A": {"Ni": [2.33, 2.33, 2.33, 2.33], "Si": [2.69, 2.69, 2.69, 2.69, 2.69, 2.69]}, "next_atom_beyond_those_A": 3.81, "Voronoi_volume_A3": 14.0}, "nearest_atom_to_that_site_now_A": 2.43, "Al_to_that_A": 2.56, "over_the_lowest_form_eV": {"r²SCAN": 0.26}}], "main_hops": [{"hop": 1, "between_forms": ["E", "E"], "atoms_that_move_A": [["Al", 2.44]], "Al_at_the_top": {"neighbours_A": {"Ni": [2.19, 2.19]}, "next_atom_beyond_those_A": 2.96, "Voronoi_volume_A3": 17.9, "Bader_charge_e": 1.92}, "top_over_its_two_ends_eV": {"r²SCAN": [0.98, 0.98]}, "top_over_the_lowest_form_eV": {"r²SCAN": 1.24}}, {"hop": 2, "between_forms": ["D", "E"], "atoms_that_move_A": [["Si", 2.5]], "Si_at_the_top": {"neighbours_A": {"Ni": [2.12, 2.14]}, "next_atom_beyond_those_A": 2.78, "Voronoi_volume_A3": 17.6, "Bader_charge_e": 0.6}, "top_over_its_two_ends_eV": {"r²SCAN": [1.38, 1.18]}, "top_over_the_lowest_form_eV": {"r²SCAN": 1.44}}], "lowest_route_in_any_direction": {"hops_in_a_repeat": 10, "repeat_A": 5.38, "highest_hop": 2, "migration_barrier_eV": {"r²SCAN": 1.44, "PBEsol": 1.31, "RPBE": 1.26}}}], "at_the_interface": [{"defect": "Al in place of Si, with one Si vacancy", "searched": {"PET-MAD": {"starts": 514, "forms": 202, "paths": 376}, "r²SCAN": {"forms": 47, "paths": 34, "further_tops_looked_at": 19}}, "forms": [{"form": "A", "Al": {"height_A": -4.03, "neighbours_A": {"Ni": [2.38, 2.39, 2.41, 2.42], "Si": [2.66, 2.69, 2.69, 2.7, 2.72, 2.73]}, "next_atom_beyond_those_A": 3.63, "Voronoi_volume_A3": 14.5, "from_the_nearest_Si_site_A": 0.15, "Bader_charge_e": 2.18}, "emptiest_Si_site_before_it_was_emptied": {"height_A": -2.66, "neighbours_A": {"Ni": [2.26, 2.32, 2.32, 2.42], "Si": [2.48, 2.59, 2.67, 2.74, 2.74, 2.74]}, "next_atom_beyond_those_A": 3.74, "Voronoi_volume_A3": 13.6}, "nearest_atom_to_that_site_now_A": 1.63, "Al_to_that_A": 4.54, "host_atoms_well_off_their_sites": 1, "over_the_lowest_form_eV": {"r²SCAN": 0.0}}, {"form": "B", "Al": {"height_A": -2.57, "neighbours_A": {"Ni": [2.38, 2.39, 2.4, 2.47], "Si": [2.57, 2.61, 2.66, 2.66, 2.67, 2.67]}, "next_atom_beyond_those_A": 3.53, "Voronoi_volume_A3": 13.9, "from_the_nearest_Si_site_A": 0.21, "Bader_charge_e": 2.2}, "emptiest_Si_site_before_it_was_emptied": {"height_A": -2.66, "neighbours_A": {"Ni": [2.26, 2.32, 2.32, 2.42], "Si": [2.48, 2.59, 2.67, 2.74, 2.74, 2.74]}, "next_atom_beyond_those_A": 3.74, "Voronoi_volume_A3": 13.6}, "nearest_atom_to_that_site_now_A": 1.64, "Al_to_that_A": 3.61, "host_atoms_well_off_their_sites": 1, "over_the_lowest_form_eV": {"r²SCAN": 0.06}}, {"form": "C", "Al": {"height_A": -3.81, "neighbours_A": {"Ni": [2.46, 2.5, 2.56, 2.63], "Si": [2.64, 2.73, 2.83, 2.88]}, "next_atom_beyond_those_A": 3.36, "Voronoi_volume_A3": 18.4, "from_the_nearest_Si_site_A": 0.28, "Bader_charge_e": 1.84}, "emptiest_Si_site_before_it_was_emptied": {"height_A": -2.66, "neighbours_A": {"Ni": [2.26, 2.32, 2.32, 2.42], "Si": [2.48, 2.59, 2.67, 2.74, 2.74, 2.74]}, "next_atom_beyond_those_A": 3.74, "Voronoi_volume_A3": 13.6}, "nearest_atom_to_that_site_now_A": 1.61, "Al_to_that_A": 2.47, "host_atoms_well_off_their_sites": 1, "over_the_lowest_form_eV": {"r²SCAN": 0.1}}, {"form": "D", "Al": {"height_A": -2.56, "neighbours_A": {"Ni": [2.38, 2.38, 2.41, 2.42], "Si": [2.62, 2.64, 2.66, 2.68, 2.71, 2.75]}, "next_atom_beyond_those_A": 3.57, "Voronoi_volume_A3": 14.1, "from_the_nearest_Si_site_A": 0.03, "Bader_charge_e": 2.18}, "emptiest_Si_site_before_it_was_emptied": {"height_A": -4.26, "neighbours_A": {"Ni": [2.23, 2.32, 2.33, 2.35], "Si": [2.61, 2.65, 2.65, 2.74, 2.74, 2.79]}, "next_atom_beyond_those_A": 3.72, "Voronoi_volume_A3": 13.8}, "nearest_atom_to_that_site_now_A": 2.19, "Al_to_that_A": 4.7, "over_the_lowest_form_eV": {"r²SCAN": 0.58}}, {"form": "E", "Al": {"height_A": -2.57, "neighbours_A": {"Ni": [2.38, 2.39, 2.41, 2.44], "Si": [2.61, 2.65, 2.66, 2.68, 2.69, 2.74]}, "next_atom_beyond_those_A": 3.56, "Voronoi_volume_A3": 14.1, "from_the_nearest_Si_site_A": 0.02, "Bader_charge_e": 2.18}, "emptiest_Si_site_before_it_was_emptied": {"height_A": -4.01, "neighbours_A": {"Ni": [2.32, 2.37, 2.41, 2.42], "Si": [2.59, 2.66, 2.69, 2.78, 2.84]}, "next_atom_beyond_those_A": 3.66, "Voronoi_volume_A3": 15.6}, "nearest_atom_to_that_site_now_A": 2.45, "Al_to_that_A": 4.64, "over_the_lowest_form_eV": {"r²SCAN": 0.73}}, {"form": "F", "Al": {"height_A": -2.61, "neighbours_A": {"Ni": [2.39, 2.41, 2.44, 2.52], "Si": [2.61, 2.65, 2.66, 2.67, 2.76]}, "next_atom_beyond_those_A": 3.52, "Voronoi_volume_A3": 15.7, "from_the_nearest_Si_site_A": 0.16, "Bader_charge_e": 2.08}, "emptiest_Si_site_before_it_was_emptied": {"height_A": -4.26, "neighbours_A": {"Ni": [2.23, 2.32, 2.33, 2.35], "Si": [2.61, 2.65, 2.65, 2.74, 2.74, 2.79]}, "next_atom_beyond_those_A": 3.72, "Voronoi_volume_A3": 13.8}, "nearest_atom_to_that_site_now_A": 2.26, "Al_to_that_A": 2.7, "over_the_lowest_form_eV": {"r²SCAN": 0.77}}, {"form": "G", "Al": {"height_A": -4.01, "neighbours_A": {"Ni": [2.36, 2.4, 2.48, 2.49], "Si": [2.65, 2.66, 2.67, 2.71, 2.78]}, "next_atom_beyond_those_A": 3.46, "Voronoi_volume_A3": 15.9, "from_the_nearest_Si_site_A": 0.33, "Bader_charge_e": 2.08}, "emptiest_Si_site_before_it_was_emptied": {"height_A": -2.56, "neighbours_A": {"Ni": [2.3, 2.32, 2.36, 2.36], "Si": [2.6, 2.64, 2.66, 2.71, 2.74, 2.79]}, "next_atom_beyond_those_A": 3.6, "Voronoi_volume_A3": 13.8}, "nearest_atom_to_that_site_now_A": 2.35, "Al_to_that_A": 2.49, "over_the_lowest_form_eV": {"r²SCAN": 0.86}}], "main_hops": [{"hop": 1, "between_forms": ["G", "F"], "atoms_that_move_A": [["Al", 2.4]], "Al_at_the_top": {"height_A": -3.24, "neighbours_A": {"Ni": [2.23, 2.27]}, "next_atom_beyond_those_A": 2.67, "Voronoi_volume_A3": 17.7, "Bader_charge_e": 1.9}, "top_over_its_two_ends_eV": {"r²SCAN": [0.73, 0.81]}, "top_over_the_lowest_form_eV": {"r²SCAN": 1.59}}, {"hop": 2, "between_forms": ["one that isn't listed", "D"], "atoms_that_move_A": [["Si", 2.51], ["Si", 1.46]], "Si_at_the_top": {"height_A": -3.21, "neighbours_A": {"Ni": [2.13, 2.16]}, "next_atom_beyond_those_A": 2.64, "Voronoi_volume_A3": 16.5, "Bader_charge_e": 0.56}, "top_over_the_lowest_form_eV": {"r²SCAN": 1.8}}, {"hop": 3, "between_forms": ["D", "E"], "atoms_that_move_A": [["Si", 2.58], ["Si", 2.56]], "Si_at_the_top": {"height_A": -4.02, "neighbours_A": {"Ni": [2.29, 2.37, 2.4, 2.43], "Si": [2.58, 2.62, 2.64, 2.73, 2.84]}, "next_atom_beyond_those_A": 3.7, "Voronoi_volume_A3": 15.1, "Bader_charge_e": 0.36}, "top_over_its_two_ends_eV": {"r²SCAN": [1.24, 1.09]}, "top_over_the_lowest_form_eV": {"r²SCAN": 1.82}}], "lowest_route_along_[-101]": {"hops_in_a_repeat": 37, "repeat_A": {"[-101]": 9.52, "[1-21]": 3.3}, "highest_hop": 3, "migration_barrier_eV": {"r²SCAN": 1.82, "PBEsol": 1.63, "RPBE": 1.52}}, "lowest_route_along_[1-21]": {"hops_in_a_repeat": 37, "repeat_A": {"[-101]": 9.52, "[1-21]": 3.3}, "highest_hop": 3, "migration_barrier_eV": {"r²SCAN": 1.82, "PBEsol": 1.63, "RPBE": 1.52}}}], "result": {"in the perfect crystal": {"migration_barrier_eV": {"r²SCAN": 1.44, "PBEsol": 1.31, "RPBE": 1.26}}, "along [-101]": {"migration_barrier_eV": {"r²SCAN": 1.82, "PBEsol": 1.63, "RPBE": 1.52}}, "along [1-21]": {"migration_barrier_eV": {"r²SCAN": 1.82, "PBEsol": 1.63, "RPBE": 1.52}}, "segregation_energy_eV_negative_if_bound": {"r²SCAN": 0.28, "PBEsol": 0.15, "RPBE": 0.02}, "easiest_top_over_the_lowest_state_in_the_perfect_crystal_eV": {"r²SCAN": 2.1, "PBEsol": 1.78, "RPBE": 1.55}, "easiest_direction_less_the_perfect_crystal_eV": {"r²SCAN": 0.38, "PBEsol": 0.32, "RPBE": 0.27}, "agreement": "The methods agree on the sign. In r²SCAN, PBEsol and RPBE the migration barrier is higher along the interface. They span 0.11 eV, or 29% of the largest.", "with_the_segregation_energy_counted": {"about": "That difference plus the segregation energy is the change in the activation energy of the flux that this defect carries, while it's dilute and in equilibrium with the perfect crystal. A strongly bound one soon fills its sites, and then gains less. Another defect may carry more.", "easiest_direction_less_the_perfect_crystal_eV": {"r²SCAN": 0.65, "PBEsol": 0.47, "RPBE": 0.29}, "agreement": "The methods agree on the sign. In r²SCAN, PBEsol and RPBE that flux has a higher activation energy along the interface. They span 0.36 eV, or 55% of the largest."}, "log10_rates": {"about": "The common logarithm of (kT/h) exp(−E/kT), per second, with that migration barrier as E. The prefactor is assumed, and entropies and correlation are left out, so it may be off by a few powers of ten. It's for a defect that is already there.", "at_100_C": {"easiest direction": {"r²SCAN": -11.7, "PBEsol": -9.1, "RPBE": -7.6, "spread": 4.1}, "perfect crystal": {"r²SCAN": -6.6, "PBEsol": -4.8, "RPBE": -4.1, "spread": 2.5}}, "at_400_C": {"easiest direction": {"r²SCAN": -0.5, "PBEsol": 0.9, "RPBE": 1.8, "spread": 2.3}, "perfect crystal": {"r²SCAN": 2.4, "PBEsol": 3.3, "RPBE": 3.7, "spread": 1.3}}}}, "structures": {"of": "Al in place of Si, with one Si vacancy, at the interface, relaxed in r²SCAN", "cell_A": [[9.52, 3.2978, 0.0], [-7.616, 6.5957, 0.0], [0.0, 0.0, 25.4852]], "interface_at_z_A": 12.74, "symbols": "Ni Ni Ni Ni Ni Ni Ni N N N N N N N N N N N N Ti Ti Ti Ti Ti Ti Ti Ti Ti Ti Ti Ti Si Si Si Si Si Si Si Si Si Si Si Si Si Si Ni Ni Ni Ni Ni Ni Ni Ni Ni Ni Ni Ni Ni Ni Ni Ni Ni Ni Ni Ni Ni Ni Ni Ni Ni Ni Ni Ni Ti Ti Ti Ti Ti Ti Ti Ti Ti Ti Ti Ti N N N N N N N N N N N N Ti Ti Ti Ti Ti Ti Ti Ti Ti Ti Ti Ti N N N N N N N N N N N N Ti Ti Ti Ti Ti Ti Ti Ti Ti Ti Ti Ti Si Si Si Si Si Si Si Si Si Si Si Si Si Si Si Si Si Si Si Si Si Si Si Si Si Si Si Si Si Si Si Si Si Si Si Si Si Si Si Si Si Si Si Si Si Si Si Si Si Si Si Si Si Si Al", "lowest_form_A": [[-0.62, 7.78, 24.16], [5.04, 4.51, 23.9], [3.16, 7.72, 24.16], [-0.69, 1.12, 23.9], [-2.49, 4.45, 23.9], [3.16, 1.16, 23.7], [1.22, 4.47, 24.16], [-0.64, 4.45, 20.0], [3.16, 1.16, 19.83], [2.24, 3.92, 19.96], [1.26, 6.66, 20.04], [-1.6, 7.17, 19.96], [5.09, 3.35, 19.92], [4.12, 6.12, 20.0], [7.91, 2.81, 20.0], [-2.55, 2.26, 19.97], [-3.52, 4.99, 19.92], [-6.39, 5.58, 19.96], [0.3, 1.74, 19.92], [-0.97, 2.77, 21.22], [-4.78, 6.15, 20.97], [1.93, 2.24, 20.97], [0.98, 4.98, 21.21], [-1.94, 5.49, 21.11], [4.71, 1.68, 20.97], [3.86, 4.47, 21.11], [-0.06, 7.73, 21.21], [6.62, 3.93, 21.22], [-3.79, 3.37, 21.22], [2.85, 7.26, 21.21], [-0.06, 0.11, 21.11], [1.29, 8.69, 23.22], [-2.55, 2.26, 23.27], [-4.46, 5.4, 23.24], [1.12, 2.34, 23.24], [-0.52, 5.67, 23.22], [5.2, 2.33, 23.24], [3.0, 5.61, 23.22], [6.96, 3.38, 24.75], [5.09, 6.66, 24.75], [-6.36, 6.67, 24.65], [-0.66, 3.34, 24.75], [-2.57, 6.65, 24.65], [3.17, 3.35, 24.65], [1.26, 6.66, 24.87], [1.3, 6.68, 1.72], [7.0, 3.42, 1.62], [5.14, 6.67, 1.61], [-6.31, 6.71, 1.57], [-0.63, 3.35, 1.61], [-2.54, 6.66, 1.56], [3.23, 3.36, 1.56], [3.25, 5.58, 4.73], [1.34, 8.92, 4.73], [-2.46, 2.32, 4.78], [-4.38, 5.59, 4.72], [1.35, 2.32, 4.7], [-0.58, 5.59, 4.72], [5.17, 2.28, 4.7], [5.17, 4.49, 7.77], [3.31, 7.83, 7.83], [-0.49, 1.22, 7.8], [-2.38, 4.56, 7.85], [3.28, 1.21, 7.79], [1.38, 4.48, 7.84], [-0.55, 7.82, 7.84], [7.21, 3.52, 10.82], [5.3, 6.71, 10.69], [-6.12, 6.54, 11.34], [-0.51, 3.56, 11.08], [-2.35, 6.86, 11.13], [3.35, 3.55, 11.03], [1.45, 6.73, 11.12], [-4.81, 6.15, 13.87], [-0.98, 2.8, 13.79], [-1.95, 5.55, 13.76], [4.73, 1.67, 13.86], [1.84, 2.23, 13.66], [0.92, 5.02, 13.69], [-0.02, 7.71, 13.7], [3.78, 4.41, 13.8], [2.77, 7.23, 13.73], [-0.01, 0.06, 13.88], [6.68, 3.87, 13.72], [-3.88, 3.36, 13.69], [-3.2, 6.62, 14.98], [0.61, 3.37, 14.91], [-0.34, 6.08, 14.95], [6.34, 2.24, 14.95], [3.44, 2.78, 14.94], [2.51, 5.56, 14.91], [1.53, 8.28, 14.98], [5.38, 4.99, 14.89], [-5.13, 4.45, 14.92], [1.55, 0.65, 14.99], [-1.3, 1.16, 14.97], [-2.28, 3.9, 14.91], [-3.52, 4.98, 16.17], [0.29, 1.72, 16.18], [-0.66, 4.44, 16.16], [-1.61, 7.19, 16.18], [3.14, 1.17, 16.18], [2.19, 3.91, 16.14], [1.25, 6.64, 16.18], [5.06, 3.36, 16.17], [4.1, 6.11, 16.15], [-6.38, 5.54, 16.2], [7.89, 2.79, 16.19], [-2.58, 2.26, 16.16], [-1.91, 5.53, 17.44], [1.87, 2.28, 17.43], [0.93, 5.0, 17.45], [-0.02, 7.74, 17.46], [4.76, 1.71, 17.43], [3.79, 4.47, 17.43], [2.82, 7.2, 17.45], [6.64, 3.91, 17.45], [-3.84, 3.35, 17.45], [-4.79, 6.09, 17.44], [-0.04, 0.06, 17.45], [-0.99, 2.81, 17.45], [-2.24, 3.91, 18.74], [1.55, 0.6, 18.68], [0.6, 3.38, 18.73], [-0.32, 6.1, 18.76], [-3.18, 6.64, 18.68], [3.48, 2.82, 18.67], [2.52, 5.56, 18.76], [6.36, 2.26, 18.73], [5.37, 5.01, 18.74], [-5.11, 4.43, 18.73], [1.56, 8.29, 18.77], [-1.29, 1.16, 18.74], [3.19, 7.77, 0.91], [-0.61, 1.17, 0.77], [-2.51, 4.47, 0.77], [3.19, 1.18, 0.66], [1.29, 4.49, 0.92], [-0.6, 7.78, 0.92], [5.1, 4.48, 0.77], [1.31, 8.9, 2.4], [-2.5, 2.29, 2.44], [-4.42, 5.58, 2.38], [1.32, 2.29, 2.37], [-0.62, 5.57, 2.39], [5.12, 2.26, 2.37], [3.23, 5.57, 2.39], [5.16, 6.69, 3.96], [-6.27, 6.71, 3.93], [-0.57, 3.39, 3.95], [-2.49, 6.68, 3.92], [3.26, 3.38, 3.92], [1.34, 6.7, 4.02], [7.05, 3.42, 3.96], [3.24, 7.8, 5.53], [-0.53, 1.22, 5.53], [-2.46, 4.53, 5.55], [3.25, 1.2, 5.51], [1.34, 4.5, 5.54], [-0.55, 7.79, 5.53], [5.15, 4.48, 5.5], [-2.4, 2.33, 7.12], [-4.33, 5.64, 7.1], [1.39, 2.29, 7.1], [-0.5, 5.62, 7.1], [5.17, 2.3, 7.07], [3.26, 5.6, 7.09], [1.4, 8.92, 7.12], [5.22, 6.71, 8.47], [-6.2, 6.8, 8.86], [-0.46, 3.35, 8.75], [-2.49, 6.8, 8.75], [3.27, 3.33, 8.73], [7.14, 3.46, 8.57], [-2.32, 4.62, 10.15], [3.26, 1.32, 11.66], [1.43, 4.5, 10.26], [-0.48, 7.89, 10.18], [5.23, 4.52, 10.07], [3.33, 7.85, 10.19], [-2.5, 2.37, 11.69], [-4.08, 5.38, 11.69], [-0.26, 1.4, 11.66], [-0.48, 5.73, 11.66], [5.38, 2.63, 11.69], [3.47, 5.73, 11.67], [1.33, 8.89, 11.68], [1.4, 6.7, 8.71]], "top_of_the_easiest_route_A": [[-0.62, 7.78, 24.16], [5.04, 4.51, 23.9], [3.16, 7.72, 24.16], [-0.69, 1.12, 23.9], [-2.49, 4.45, 23.9], [3.16, 1.16, 23.7], [1.22, 4.47, 24.16], [-0.64, 4.45, 20.0], [3.16, 1.16, 19.83], [2.24, 3.92, 19.96], [1.26, 6.66, 20.04], [-1.6, 7.17, 19.96], [5.09, 3.35, 19.92], [4.12, 6.12, 20.0], [7.91, 2.81, 20.0], [-2.55, 2.26, 19.97], [-3.52, 4.99, 19.92], [-6.39, 5.58, 19.96], [0.3, 1.74, 19.92], [-0.97, 2.77, 21.22], [-4.78, 6.15, 20.97], [1.93, 2.24, 20.97], [0.98, 4.98, 21.21], [-1.94, 5.49, 21.11], [4.71, 1.68, 20.97], [3.86, 4.47, 21.11], [-0.06, 7.73, 21.21], [6.62, 3.93, 21.22], [-3.79, 3.37, 21.22], [2.85, 7.26, 21.21], [-0.06, 0.11, 21.11], [1.29, 8.69, 23.22], [-2.55, 2.26, 23.27], [-4.46, 5.4, 23.24], [1.12, 2.34, 23.24], [-0.52, 5.67, 23.22], [5.2, 2.33, 23.24], [3.0, 5.61, 23.22], [6.96, 3.38, 24.75], [5.09, 6.66, 24.75], [-6.36, 6.67, 24.65], [-0.66, 3.34, 24.75], [-2.57, 6.65, 24.65], [3.17, 3.35, 24.65], [1.26, 6.66, 24.87], [1.27, 6.66, 1.71], [6.95, 3.39, 1.6], [5.11, 6.64, 1.6], [-6.36, 6.7, 1.54], [-0.67, 3.34, 1.61], [-2.58, 6.64, 1.54], [3.2, 3.32, 1.56], [3.2, 5.53, 4.68], [1.25, 8.88, 4.68], [-2.53, 2.26, 4.77], [-4.48, 5.55, 4.61], [1.27, 2.27, 4.71], [-0.64, 5.56, 4.68], [5.08, 2.22, 4.71], [5.04, 4.3, 7.77], [2.97, 7.68, 7.82], [-0.57, 1.1, 7.78], [-2.38, 4.47, 7.8], [3.17, 1.07, 7.86], [1.31, 4.41, 7.78], [-0.62, 7.7, 7.83], [7.02, 3.43, 10.72], [5.1, 6.71, 10.54], [-6.36, 6.54, 11.12], [-0.73, 3.3, 10.77], [-2.43, 6.72, 11.13], [3.15, 3.38, 11.2], [1.24, 6.68, 11.15], [-4.81, 6.14, 13.88], [-0.94, 2.85, 13.69], [-1.95, 5.57, 13.82], [4.72, 1.67, 13.87], [1.94, 2.27, 13.89], [0.97, 5.04, 13.7], [-0.01, 7.71, 13.72], [3.8, 4.44, 13.81], [2.79, 7.22, 13.72], [0.01, 0.08, 13.82], [6.67, 3.86, 13.69], [-3.88, 3.37, 13.7], [-3.2, 6.63, 15.02], [0.62, 3.38, 14.94], [-0.32, 6.09, 14.95], [6.35, 2.25, 14.95], [3.51, 2.82, 15.02], [2.53, 5.58, 14.94], [1.55, 8.31, 14.95], [5.4, 5.0, 14.9], [-5.12, 4.45, 14.95], [1.56, 0.64, 15.02], [-1.29, 1.18, 14.89], [-2.26, 3.9, 14.89], [-3.51, 4.98, 16.18], [0.28, 1.72, 16.18], [-0.65, 4.45, 16.16], [-1.59, 7.2, 16.19], [3.16, 1.16, 16.22], [2.2, 3.93, 16.19], [1.25, 6.66, 16.18], [5.08, 3.38, 16.18], [4.11, 6.12, 16.16], [-6.38, 5.55, 16.19], [7.91, 2.81, 16.16], [-2.55, 2.26, 16.12], [-1.9, 5.54, 17.45], [1.87, 2.28, 17.45], [0.94, 5.02, 17.46], [-0.01, 7.75, 17.46], [4.77, 1.72, 17.45], [3.8, 4.48, 17.45], [2.83, 7.2, 17.46], [6.66, 3.92, 17.45], [-3.82, 3.35, 17.45], [-4.78, 6.08, 17.45], [-0.04, 0.06, 17.45], [-0.98, 2.81, 17.45], [-2.23, 3.91, 18.74], [1.55, 0.61, 18.68], [0.61, 3.38, 18.73], [-0.32, 6.11, 18.76], [-3.18, 6.64, 18.68], [3.48, 2.83, 18.68], [2.52, 5.57, 18.76], [6.36, 2.26, 18.73], [5.38, 5.01, 18.74], [-5.11, 4.43, 18.73], [1.57, 8.3, 18.76], [-1.29, 1.16, 18.74], [3.17, 7.75, 0.91], [-0.66, 1.16, 0.76], [-2.54, 4.46, 0.76], [3.16, 1.15, 0.66], [1.26, 4.46, 0.92], [-0.63, 7.75, 0.91], [5.06, 4.46, 0.76], [1.26, 8.88, 2.37], [-2.54, 2.26, 2.44], [-4.47, 5.56, 2.33], [1.27, 2.26, 2.38], [-0.66, 5.55, 2.37], [5.07, 2.23, 2.38], [3.19, 5.53, 2.38], [5.09, 6.65, 3.96], [-6.35, 6.67, 3.92], [-0.66, 3.36, 3.97], [-2.57, 6.63, 3.91], [3.19, 3.31, 3.93], [1.3, 6.66, 4.0], [6.96, 3.37, 3.94], [3.2, 7.76, 5.54], [-0.62, 1.16, 5.51], [-2.61, 4.5, 5.53], [3.17, 1.06, 5.56], [1.3, 4.47, 5.49], [-0.63, 7.74, 5.5], [5.07, 4.44, 5.51], [-2.58, 2.26, 7.12], [-4.47, 4.77, 8.24], [1.34, 2.19, 7.06], [-0.58, 5.54, 7.02], [5.03, 2.13, 7.07], [3.22, 5.51, 7.08], [1.24, 8.84, 7.01], [-6.29, 6.62, 8.72], [-0.58, 3.3, 8.52], [-2.56, 6.7, 8.73], [3.17, 3.23, 8.75], [1.22, 6.58, 8.71], [6.99, 3.34, 8.48], [-0.58, 1.12, 10.09], [-2.47, 4.54, 10.1], [3.17, 1.13, 11.77], [-0.62, 7.76, 10.18], [5.01, 4.46, 10.05], [3.09, 7.73, 10.16], [-2.62, 2.28, 11.61], [-4.26, 5.29, 11.66], [0.96, 2.22, 11.68], [-0.63, 5.43, 11.69], [5.26, 2.55, 11.66], [3.3, 5.66, 11.63], [1.16, 8.9, 11.69], [1.28, 4.43, 10.19]]}, "run_times": ["search for forms and paths on the learned potential PET-MAD (188 atoms): 8,883 s on 16 vCPUs (AMD EPYC).", "r²SCAN relaxations of forms, paths and saddles in the DFT code, 24 runs (188 atoms): 16 to 202 s each on one H100.", "force constants on the learned potential PET-MAD, from which DFT's optimiser starts, 21 runs (188 atoms): 55 to 691 s each on 8 vCPUs (AMD EPYC, Intel Xeon).", "search for forms and paths on the learned potential PET-MAD, 14 runs (95 to 188 atoms): 2 to 1,122 s each on 8 vCPUs (AMD EPYC, Intel Xeon).", "r²SCAN single point, with a search for lower electronic states, in the DFT code, 10 runs (188 atoms): 64 to 69 s each on one H100.", "PBEsol stresses of the perfect crystal, for its lattice, in the DFT code (3 atoms): 6 s on 16 vCPUs (AMD EPYC).", "PBEsol single point, with a search for lower electronic states, in the DFT code, 4 runs (188 atoms): 28 to 43 s each on one H100.", "RPBE stresses of the perfect crystal, for its lattice, in the DFT code (3 atoms): 6 s on 16 vCPUs (AMD EPYC).", "RPBE single point, with a search for lower electronic states, in the DFT code, 4 runs (188 atoms): 31 to 33 s each on one H100.", "r²SCAN single point, with a search for lower electronic states, in the DFT code (189 atoms): 58 s on one H200.", "PBEsol single point, with a search for lower electronic states, in the DFT code (189 atoms): 30 s on one H200.", "RPBE single point, with a search for lower electronic states, in the DFT code (189 atoms): 34 s on one H200.", "r²SCAN relaxations of forms, paths and saddles in the DFT code, 6 runs (95 atoms): 159 to 374 s each on 8 vCPUs (AMD EPYC 9755).", "r²SCAN single point, with a search for lower electronic states, in the DFT code, 8 runs (95 to 96 atoms): 501 to 832 s each on 8 vCPUs (AMD EPYC, AMD EPYC 9755).", "PBEsol single point, with a search for lower electronic states, in the DFT code, 4 runs (95 to 96 atoms): 255 to 416 s each on 8 vCPUs (AMD EPYC, AMD EPYC 9755).", "RPBE single point, with a search for lower electronic states, in the DFT code, 4 runs (95 to 96 atoms): 290 to 368 s each on 8 vCPUs (AMD EPYC, AMD EPYC 9755)."]}